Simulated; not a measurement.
{"formula": "ZnIn2Po4", "space_group": "I-4", "property": "Bader charges", "method": {"name": "r²SCAN+rVV10, with Bader's analysis of the density", "program": "our DFT code", "known_error": "In our tests on over 100 crystals, our DFT code's and VASP's mean charges of an element differed by 0.01 e in the median, and by about 0.3 e at most, in perchlorates, where our DFT code's match a calculation with all the electrons."}, "notes": ["A Bader charge is not an oxidation state: in a salt it's usually smaller, and in an alloy it also counts how the atoms share the space.", "Our own script averages the atoms' charges, and gives any maximum of the density on a bond between two like atoms of a non-metal or metalloid to those atoms.", "The values leave out spin–orbit coupling.", "The remaining notes are on the crystal's structure and ground state.", "Nearly all the compounds of Po from which the hull is built are copies of like elements' compounds, so a missing competing phase is likelier than usual.", "Without spin–orbit coupling, the gap in r²SCAN+rVV10 of a compound of Pb, Bi or Po can be far wider than the real one, as it is in PbTe and Bi₂Te₃.", "With spin–orbit coupling a gap in r²SCAN+rVV10 is usually too narrow, so it needn't be nearer the real one than the gap without."], "structure": {"cell": {"a": 6.301, "c": 12.702}, "sites": [["Zn", "2a", 0, 0, 0], ["In", "2b", 0, 0, 0.5], ["In", "2c", 0, 0.5, 0.25], ["Po", "8g", 0.2072, 0.2706, 0.8654]], "relaxed_in": "r²SCAN+rVV10", "starting_structure": "a guess, made by putting other elements into another crystal's structure, with its cell estimated from like compounds, by learned potentials and a fit to DFT's volumes"}, "values": {"mean_charges_e": {"Zn": 0.43, "In": 0.62, "Po": -0.42}, "mean_basin_volumes_Å3": {"Zn": 19.2, "In": 27.1, "Po": 44.7}}, "ground_state": {"method": "r²SCAN+rVV10", "program": "our DFT code", "energy_above_hull_meV_per_atom": 0, "magnetic_order": "none"}, "run_times": {"this_property": ["Our DFT code, r²SCAN+rVV10 single point with Bader charges (7 atoms, 144 k-points): 60 s on 4 vCPUs (Intel Xeon)."]}}